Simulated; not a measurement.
{"step": "Ru(C6H6)(chd)* → Ru(chd)* + C6H6*", "abbreviations": {"chd": "1,3-cyclohexadiene, C6H8", "C6H6": "benzene, C6H6"}, "face": "Ru(10-15)", "about": "Part of a network of reactions for the thermal atomic layer deposition of Ru on itself. The slab was cut from the crystal at rev-vdW-DF2's lattice (a = 2.711, c = 4.276 Å), and is 7.2 Å thick, with its lowest 50% of atoms held. It has narrow (0001) terraces, between steps of both close-packed sorts. In rev-vdW-DF2's tests of this slab with Cl, CO and an adatom, a finer k-mesh than the energies' moved an energy of adsorption by up to 0.01 eV (0.6%), a wider cell (where the site was the same) by 0.01 eV (0.6%), and more held layers by 0.13 eV (7.0%), where the percentages are of those energies' mean size.", "method": "Plane-wave PAW DFT in our DFT code. rev-vdW-DF2 made the structures and vibrations, from starts that learned potentials proposed, and r²SCAN+rVV10, optB88-vdW and RPBE are single points on those structures. optB88-vdW is close kin to rev-vdW-DF2, so their agreement shows little, and RPBE has no dispersion, so it binds large fragments too weakly. A star marks what is adsorbed. Each fragment is alone in its cell on a clean face, where a film that grows is crowded and rough. Energies are electronic, with no zero-point energy unless they say so. The slab is Ru100, with its lowest 50 atoms held, in a cell of 1.69 nm² by 25 Å, with a dipole correction. Its k-mesh is 2×2 shifted for structures and 2×2 shifted for energies, which are extrapolated from a Gaussian smearing of 0.2 eV. Each energy had a search for lower electronic states. rev-vdW-DF2's also tested for a magnet, and the other methods have spin only where it found one. Wavenumbers are with the slab held still, so by the reduced mass the stretch of a bond to one of its atoms is too low, by up to about half where that atom is much the lighter. Reactants and products are each at their lowest found, and apart, from runs that aren't among those timed here. For a metal complex that any cycle doses, a whole silane, H2, O2, O3 and N2O, that is only among the forms in which it lands from the gas. Free molecules and solids were relaxed in rev-vdW-DF2 too, in cells and meshes of their own, and each method has one cutoff for them and the slab. Atoms count as bonded within 1.22 times the sum of their covalent radii plus 0.1 Å, and hollows of different stacking aren't told apart.", "search": "The learned potential PET-MAD began 32 scans, and refined the lowest, which it also tried at 24 other places. Another learned potential climbed from 32 copies of the lowest tops. DFT tried 4 of the lowest paths, and a lower one may exist. Moves between sites and conformers are taken to be faster than the step. One calculator jumped between all these structures, which is the likely cause of any warning on its trajectory's energy.", "known_errors": ["Against 15 barriers of small molecules on Ru, Rh, Ir and NiAl, derived from measurements (three are those of functionals that match molecular beams, one of them RPBE), the mean absolute error was 0.41 eV (46% of the mean size) in rev-vdW-DF2, 0.50 (55%) in r²SCAN+rVV10, 0.35 (39%) in optB88-vdW and 0.16 (18%) in RPBE. On average rev-vdW-DF2 put the 7 from the gas 0.56 eV (77%) too low, the 5 splittings on the surface 0.29 eV (31%) too low and the 3 recombinations 0.28 eV (22%) too high. In rev-vdW-DF2, 29 differences between them of over 0.2 eV (0.87 on average) were 58% off, and 86% had the right sign. So rev-vdW-DF2 missed our pass mark (0.2 eV and 25%, with differences under 50% off and 85% right in sign). RPBE met it. Trends between faces are barely tested. No measured case had a halogen, a precursor or a large ligand, or was on Mo or a silicide.", "In all 26 whole reactions that were checked against tabulated enthalpies (of metal halides, carbonyls and RuO₄), all four methods put the way from the gaseous precursor to the film too far uphill, by a mean 1.6 to 1.9 eV a molecule (47% to 57% of the mean size). Their spread doesn't show this error, and how it's shared among the steps is unknown.", "A random 162 steps were searched again on PET-MAD alone, about three times as hard and from another seed. In rev-vdW-DF2 its top was over 0.1 eV lower (about 14% of a typical barrier) in 24, and that much higher in 11. Only 10 of the lower ones were converged saddles that lead to the products, and those were at most 0.5 eV lower.", "As a test of the program alone, VASP made r²SCAN+rVV10 single points on the same structures for 1099 steps of smaller fragments without spin. Its barriers differed from our DFT code's by a mean 0.004 eV (0.6% of their mean size), and by at most 0.03."], "outcome": "On the lowest proposed path DFT found no saddle, and its start relaxed straight to the products. The top is no stationary point: DFT relaxed it with its reacting coordinates held where PET-MAD's path was highest, and with springs on any other bond within the adsorbate that was about to part.", "top_above_the_reactants_eV": {"r²SCAN+rVV10": 0.22, "optB88-vdW": 0.0, "RPBE": -0.06}, "top_above_the_free_molecule_eV": {"r²SCAN+rVV10": -4.47, "optB88-vdW": -3.79, "RPBE": -1.08, "signs": "agree"}, "reaction_energy_eV": {"rev-vdW-DF2": -1.95, "r²SCAN+rVV10": -2.04, "optB88-vdW": -2.05, "RPBE": -2.18, "range": "0.23 eV, 11% of their mean size (0.10 eV without RPBE)", "signs": "agree"}, "rates": {"about": "By transition-state theory, at kT/h over the highest in free energy of the top and the two sides, with no tunnelling, diffusion or count of equivalent paths. Where two fragments meet, a constant is per site, and is to be multiplied by both coverages. The adsorbate's atoms vibrate harmonically on a rigid slab, with imaginary modes and those under 50 cm⁻¹ raised to that, which understates the entropy of what is loosely bound.", "°C": [200, 300, 400], "forward": {"rev-vdW-DF2_zero_point_change_to_the_top_eV": -0.03, "rev-vdW-DF2_prefactor_over_the_top_at_300_°C_per_s": "1.4e+13", "log10_rate_constant_per_s": {"rev-vdW-DF2": [12.2, 12.4, 12.5], "r²SCAN+rVV10": [11.1, 11.5, 11.8], "optB88-vdW": [13.0, 13.1, 13.1], "RPBE": [13.0, 13.1, 13.1], "range": [1.9, 1.6, 1.3], "range_without_RPBE": [1.9, 1.6, 1.3]}}, "backward": {"rev-vdW-DF2_zero_point_change_to_the_top_eV": -0.08, "rev-vdW-DF2_prefactor_over_the_top_at_300_°C_per_s": "5.6e+12", "log10_rate_constant_per_s": {"rev-vdW-DF2": [-8.5, -4.8, -2.1], "r²SCAN+rVV10": [-10.5, -6.4, -3.5], "optB88-vdW": [-8.8, -5.0, -2.3], "RPBE": [-10.1, -6.1, -3.3], "range": [2.0, 1.6, 1.4], "range_without_RPBE": [2.0, 1.6, 1.4]}}, "from_the_gas": {"about": "Of an ideal gas that is trapped at every collision, and then either leaves or takes this step, on 15 sites a nm².", "collisions_per_site_and_s_at_10_Pa": [5000.0, 4600.0, 4200.0], "log10_chance_per_collision": {"rev-vdW-DF2": [0.0, 0.0, 0.0], "r²SCAN+rVV10": [0.0, 0.0, 0.0], "optB88-vdW": [0.0, 0.0, 0.0], "RPBE": [0.0, 0.0, 0.0], "range": [0.0, 0.0, 0.0], "range_without_RPBE": [0.0, 0.0, 0.0]}}}, "in_rev-vdW-DF2": {"apart": {"Ru(C6H6)(chd)*": "Ru to 5 Ru; C to 2 Ru (×2); H to 1 Ru; C to 1 Ru (×4)", "Ru(chd)*": "Ru to 5 Ru; C to 1 Ru; C to 2 Ru", "C6H6*": "C to 1 Ru (×5)"}, "along_the_path": {"top": {"eV_against_the_top_on_the_structures_mesh": 0.0, "parting_Ru1–C26_Å": 2.76, "bonded": "Ru to 5 Ru; C to 1 Ru (×7); H to 1 Ru"}, "after": {"eV_against_the_top_on_the_structures_mesh": -0.98, "parting_Ru1–C26_Å": 3.67, "bonded": "Ru to 5 Ru; C to 1 Ru (×6); C to 2 Ru"}}, "at_the_top": {"bonds_to_the_slab_Å": {"Ru1–Ru(s)": [2.62, 2.64, 2.65, 2.69, 2.72], "C2–Ru(s)": [2.24], "H3–Ru(s)": [2.01], "C16–Ru(s)": [2.17], "C18–Ru(s)": [2.38], "C20–Ru(s)": [2.33], "C22–Ru(s)": [2.17], "C24–Ru(s)": [2.35], "C26–Ru(s)": [2.18]}, "own_bonds_Å": {"Ru1–C2": 2.33, "C2–H3": 1.18, "Ru1–C4": 2.2, "C2–C4": 1.47, "Ru1–C6": 2.28, "C4–C6": 1.42, "C6–C8": 1.51, "C8–C11": 1.54, "Ru1–C14": 2.22, "C2–C14": 1.47, "C11–C14": 1.52, "C16–C18": 1.46, "C18–C20": 1.45, "C20–C22": 1.43, "C22–C24": 1.43, "C16–C26": 1.44, "C24–C26": 1.46}, "bader_charge_e": -0.48, "bader_charges_e": {"Ru1": 0.29, "C2": -0.18, "C6": -0.1, "C8": 0.05, "C11": 0.04, "C16": -0.11, "C18": -0.11, "C20": -0.1, "C22": -0.11, "C24": -0.09, "C26": -0.13}, "work_function_eV": {"clean": 4.87, "with_it": 4.12}, "d_band_centre_of_the_bonded_atoms_when_clean_eV": -1.43, "largest_move_of_a_slab_atom_Å": 0.09, "wavenumbers_cm-1": "11i 55 62 84 94 114 125 143 151 168 224 243 265 269 323 337 378 410 453 485 523 528 533 560 606 691 711 743 754 765 776 798 823 833 842 859 860 880 882 924 926 946 952 973 983 1022 1070 1087 1089 1101 1127 1148 1205 1217 1220 1270 1295 1315 1315 1342 1354 1368 1391 1404 1415 1432 1448 1990 2727 2891 2907 2941 2959 2974 2995 3022 3026 3053 3064 3071 3084", "structure_Å": "Ru1 0.00 0.00 0.73; C2 -2.15 -0.50 1.46; H3 -3.29 -0.79 1.59; C4 -1.80 0.92 1.60; H5 -2.40 1.72 1.10; C6 -0.74 1.30 2.46; H7 -0.47 2.36 2.44; C8 -0.51 0.57 3.76; H9 -1.16 1.02 4.54; H10 0.52 0.74 4.10; C11 -0.81 -0.93 3.61; H12 -1.68 -1.22 4.22; H13 0.03 -1.54 3.97; C14 -1.12 -1.28 2.16; H15 -1.10 -2.36 1.94; C16 3.43 0.13 1.83; H17 3.32 1.14 2.23; C18 4.77 -0.36 1.54; H19 5.61 0.33 1.69; C20 5.03 -1.77 1.74; H21 6.07 -2.10 1.86; C22 3.98 -2.68 2.05; H23 4.19 -3.69 2.42; C24 2.64 -2.23 1.87; H25 1.81 -2.94 1.98; C26 2.34 -0.80 1.96; H27 1.44 -0.50 2.50; Ru(s) -0.70 1.19 -1.49; Ru(s) 0.57 -1.26 -1.52; Ru(s) -2.00 -1.08 -0.70; Ru(s) 1.25 2.25 -0.13; Ru(s) 2.51 -0.14 -0.12; Ru(s) -4.54 -0.90 0.02; Ru(s) 5.11 -0.31 -0.82; Ru(s) 3.85 -2.57 -0.11"}}, "notes": ["Whatever has over nine atoms other than H is in a wider cell than the rest. Each energy is taken against its own cell's clean slab.", "Another path has a saddle in rev-vdW-DF2, at +0.12 eV from this top.", "In RPBE the top lies below the reactants or the products, so the barrier is only the rise to the higher of those."], "doubts": ["Some of these results are doubtful; see the notes after them."], "notes_on_the_results": {"doubts": ["Ru(C6H6)(chd)* has a ring that lies on the slab, and holds its Ru by only one carbon, so it's well on the way to splitting."]}, "run_times": ["a search for a fragment's poses with the learned potential PET-MAD (127 atoms): 1,795 s on 16 vCPUs (AMD EPYC).", "a search for a step's saddles with the learned potential PET-MAD (127 atoms): 1,721 s on 16 vCPUs (AMD EPYC).", "rev-vdW-DF2 search for a saddle and its ends in our DFT code, with the learned potential PET-MAD choosing the steps, 2 runs (127 atoms): 1,693 to 4,247 s each on 16 vCPUs (AMD EPYC, Intel Xeon).", "rev-vdW-DF2 relaxation of a slab in our DFT code (100 atoms): 60 s on 16 vCPUs (AMD EPYC).", "rev-vdW-DF2 single point on a slab in our DFT code, with a search for lower electronic states, 3 runs (100 to 127 atoms): 44 to 722 s each on 16 vCPUs (AMD EPYC).", "r²SCAN+rVV10 single point on a slab in our DFT code, with a search for lower electronic states, 2 runs (100 to 127 atoms): 226 to 379 s each on 16 vCPUs (AMD EPYC).", "optB88-vdW single point on a slab in our DFT code, with a search for lower electronic states, 2 runs (100 to 127 atoms): 54 to 354 s each on 16 vCPUs (AMD EPYC, Intel Xeon).", "RPBE single point on a slab in our DFT code, with a search for lower electronic states, 2 runs (100 to 127 atoms): 59 to 73 s each on 16 vCPUs (Intel Xeon).", "searches for saddles and their ends with a learned potential, and not DFT (127 atoms): 49 s on one shared H100.", "rev-vdW-DF2 force constants of an adsorbate by finite differences in our DFT code, 5 runs (127 atoms): 1,511 to 4,993 s each on 16 vCPUs (AMD EPYC, Intel Xeon)."]}